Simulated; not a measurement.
{"film": "amorphous In–Zn oxide (In:Zn = 1:3)", "defect": "one N in place of an O", "series": "N atoms in place of O in amorphous In–Zn oxide (In:Zn = 1:3), from site to site", "method": "Plane-wave PAW DFT in our DFT code, at the one k-point (¼, ¼, ¼) and at the film's own fixed lattice. r²SCAN found the structures, with the middle of a smooth cutoff at 330 eV in the searches and then at 540 eV. HSE06, DD-PBE0 and HISS are single points at those structures, at 510 eV. DD-PBE0 has 1/ε∞ = 0.252 of exact exchange, by the film's calculated ε∞, and HISS is a double range-separated hybrid. An even number of electrons was relaxed without spin, and then tested for a lower magnetic state in r²SCAN, but not in the hybrids. \"HSE06, relaxed\" is no single point, but has each structure converged again in HSE06. At each charge DFT relaxed starting structures about the site. Where a first round of those gave a form of the wanted sort, with an even number of electrons, a learned potential proposed more. The lowest form of that sort was taken, which needn't be the lowest in the cell. Where hops were searched, it then settled, step by step, into any lower minimum that it reaches with its charge kept, either over less than 0.2 eV or, if that minimum is no hop away, by a way no higher than its lowest hop. The film wasn't annealed about it. At −1 it's the ion N³⁻ at the chosen O's site, or within 2.5 Å of it. At 0 that N has one hole, and at +1 it's bonded to a neighbouring O, wherever the two then lie. A lone N with two holes, or one that is bonded to several O, wasn't searched. A single hole counts as trapped if two atoms have at least 0.45 of its spin in r²SCAN, by Hirshfeld's moments. r²SCAN tends to spread a hole, and to distort the film too little about it. It may find none where a hybrid would, and the hybrids' single points may bind one too weakly. That, or a missed form, would make the correlation energy U too low. A formation energy has the Fermi level at the same method's conduction edge, counts N from ½N₂ and O from ½O₂ at rest, and has Kumagai and Oba's correction for a charge's images. A level (q/q′) is the Fermi level at which those charges' lowest forms tie. Unless they say otherwise, levels are counted from the same method's conduction edge in the perfect cell, with its atoms at rest, so a positive one is in the band. The valence edge is that cell's highest filled level, and a level under it means that the holes would rather be in the band. Two charges' forms may lie at different places, and what is calculated from both then includes the energy of that move. The edges are from a 2×2×2 mesh through Γ. Electrons that spread over more than a quarter of the atoms are the band's, and give no value. Atoms' charges and spins, lengths and harmonic wavenumbers are r²SCAN's, the last with all but the defect's own atoms held. A free energy adds the ideal gases, those atoms' modes and an O₂'s spin states, less the chosen O's three modes for each O of the film that those atoms include or replace, and no other change in the film's vibrations or edges. To see whether the glass itself had relaxed, each of r²SCAN's forms was undone and relaxed, which can miss a gain. A form one hop away wasn't, and may include one. It's the end of a hop that was recorded, and others may end lower. In, Ga and Zn count as bonded to O, F or N within 2.65, 2.35 and 2.5 Å, and to Cl within 0.35 more. Two anions are bonded within 2.1 Å, or 2.3 with Cl. A metal's count of O leaves out an added O₂. Its bond to O is broken or made if it passes that length by 0.15 Å on both sides. Coordinates are in Å from the middle of the defect's anions, or from the O that has most of a lone hole, as are a form's distances to the chosen site and to other forms. The film's change leaves out any atom that is added or taken out, with its bonds.", "film's_making": "The film is modelled by 7 cubic, periodic and stoichiometric cells of 153 atoms, with no surface and no hydrogen of their own. A learned potential cooled each from a melt, at 30 K/ps from 1,900 to 700 K, at no pressure. Most compositions were cooled more slowly, but those like this one then tend to crystallise. 3 more of this film's cells were dropped for beginning to crystallise. r²SCAN relaxed the cells to zero pressure, though a cube keeps a shear stress of about 1 GPa, and aged them: it put a vacancy (neutral, and +2) or a proton at each O, or a hydride beside each metal atom, relaxed, undid that and relaxed again, and kept any form that was over 0.04 eV lower with no O–O or metal–metal bond. A wider search can still find lower ones. A sputtered or ALD film isn't made so, and its structure may differ.", "known_errors": "At 30 sites of ten such defects in three compositions, r²SCAN's search was repeated with up to twice the starts and other random shakes. Of their 55 forms, 51 kept their energy within 0.05 eV. The other four differed by 0.3 to 0.5 eV (20 to 35% of r²SCAN's mean gap), two each way, so a search can miss a lower form. In cells four times as large, relaxed again in r²SCAN at the lower cutoff and with no new search, 55 formation energies moved by 0.13 eV, and 39 levels by 0.12 (root mean squares; both about 9% of that gap). Those of charged added O, of two holes and of two trapped electrons moved by up to 0.5. At the same structures, 16 r²SCAN levels differed in VASP by 0.04 eV, and 47 formation energies by 0.08 (root mean squares; 3 and 6% of that gap). From each method's conduction edge, 27 two-electron levels of added O, and of N, F or Cl in an O's place, lay on average 0.60 eV higher in r²SCAN than in the RPA with G₀W₀'s edge, and 0.42 higher in HSE06 (20 and 14% of G₀W₀'s gap). DD-PBE0's and HISS's differed from the RPA's by 2 and 4% of it (root mean squares).", "lab_check": "No energy or level of this defect in an amorphous film was compared with a measurement, so those and their trends with composition are unchecked. In crystals, the enthalpies of making Zn₃N₂, GaN and InN from their metals' oxides and N₂, with O₂ given off, were compared with measured ones, at 298 K and with r²SCAN's harmonic modes. HSE06's were 8% too low (0.39 eV for each N; a root mean square), which misses our bar of 0.2 eV, DD-PBE0's 8%, r²SCAN's 6% and HISS's 3%. HSE06's changes between metals were off by 22% of the measured changes, within our bar of 50%. In crystalline ZnO, the (0/−1) level's depth under the conduction edge was compared with a measured optical threshold. HSE06's was 45% too shallow (0.95 eV), which misses our bar of 0.3 eV, r²SCAN's 72%, DD-PBE0's 30% and HISS's 27%, though a threshold can overstate a level's depth. There HSE06 puts most of the neutral form's hole on N, as is observed. The level's change between oxides is unchecked. HSE06's gap of amorphous InGaZnO₄ is 21% under measured ones, and DD-PBE0's and HISS's are 8 to 9% over.", "cell": {"atoms": "In18 Zn54 O81", "side_Å": 12.42, "film's_density_g/cm³": 6.03}, "site": "cell 7, site 129 (InZn3), an O that was chosen at random, apart from its cell's others", "that_O_in_the_perfect_film": {"its_metals_(and_how_many_O_each_has)": "Zn at 1.96 Å (4 O), Zn at 1.96 Å (5 O), Zn at 1.99 Å (4 O), In at 2.18 Å (6 O)", "Bader_charge_e": -1.29, "electron's_potential_energy_over_the_mean_at_O_eV": 0.19, "atoms_within_3.5_Å_of_it_xyz": "O 0.00 0.00 0.00; Zn -1.40 -1.27 -0.51; Zn -0.31 0.11 1.94; Zn 1.62 -1.11 -0.32; In -0.30 2.15 -0.22; O 0.39 2.08 1.88; O -0.81 -1.33 -2.46; O -1.13 -1.75 2.08; O 2.07 -0.31 -2.11; Zn 0.37 0.12 -2.98; O -0.43 1.86 -2.33; O 1.86 2.64 -0.35; O 1.25 -0.72 2.95; O -2.52 2.10 -0.02; O 1.69 -2.76 0.76; O 3.32 -0.13 0.26; Zn 2.89 1.23 -1.13; O -3.30 -0.75 -0.36; O -1.01 -3.25 -0.59"}, "cell's_gap_eV": {"r²SCAN": 0.84, "HSE06": 1.93, "DD-PBE0": 2.64, "HISS": 2.81, "HSE06, relaxed": 1.99}, "calculated_static_permittivity_in_the_correction": 13.3, "charges": [{"charge": "+1", "starting_structures": "33, of which 1 shared their charge with a band, or had no bond to hold it", "it_is": "N bonded to an O", "bonds": ["O–N at 1.608 Å"], "its_anions": [{"atom": "O", "its_metals_(and_how_many_O_each_has)": "Zn at 2.01 Å (4 O), Zn at 2.16 Å (4 O), In at 2.35 Å (6 O)", "Bader_charge_e": -0.87}, {"atom": "N", "its_metals_(and_how_many_O_each_has)": "Zn at 1.96 Å (3 O), Zn at 1.99 Å (4 O), Zn at 2.16 Å (4 O), In at 2.28 Å (5 O)", "Bader_charge_e": -0.99}], "from_the_chosen_site_Å": 1.19, "film's_change": {"furthest_move": "O by 0.98 Å", "move_over_0.5_Å": "4 O and 1 Zn", "bonds_broken": "3 Zn–O", "bonds_made": "1 In–O and 3 Zn–O"}, "atoms_within_3.5_Å_xyz": "O -0.39 -0.47 0.52; N 0.39 0.47 -0.52; Zn -1.02 -0.49 -1.54; Zn 0.13 1.21 1.49; Zn 2.06 -0.39 -1.09; O 1.55 0.14 2.24; In 1.00 -1.88 1.80; In 0.08 2.69 -0.95; O -0.55 -2.53 -1.50; O 2.22 -2.08 -0.12; O -2.89 0.02 -1.27; O -1.64 1.82 2.23; O -2.50 -1.74 1.36; Zn -1.58 -2.98 0.20; O 0.68 3.14 1.17; Zn -2.05 -0.29 2.76; O -0.33 -0.63 -3.39", "its_own_atoms'_wavenumbers_cm⁻¹": [657, 549, 478, 382, 307, 239], "highest_filled_Kohn–Sham_level,_where_it's_over_the_valence_edge_and_lies_at_the_defect,_from_the_conduction_edge_eV": {"r²SCAN": -0.25, "HSE06": -1.26, "DD-PBE0": -1.97, "HISS": -2.1, "HSE06, relaxed": -1.18}, "formation_energy_eV": {"r²SCAN": 5.38, "HSE06": 5.59, "DD-PBE0": 5.92, "HISS": 6.22, "HSE06, relaxed": 5.61}, "of_which_the_images'_correction_in_r²SCAN_eV": 0.06, "to_add_for_a_free_energy_eV": {"against": "1 bar of N₂ and 0.2 bar of O₂", "100 °C": -0.1}}, {"charge": "0", "starting_structures": "8, of which 1 shared their charge with a band, or had no bond to hold it", "its_anions": [{"atom": "N", "its_metals_(and_how_many_O_each_has)": "Zn at 1.94 Å (3 O), Zn at 1.95 Å (3 O), Zn at 2.00 Å (4 O), In at 2.17 Å (5 O)", "Bader_charge_e": -1.26, "spin": 0.55}], "atoms_with_at_least_0.1_of_the_hole's_spin": [{"atom": "N", "its_metals_(and_how_many_O_each_has)": "Zn at 1.94 Å (3 O), Zn at 1.95 Å (3 O), Zn at 2.00 Å (4 O), In at 2.17 Å (5 O)", "Bader_charge_e": -1.26, "spin": 0.55, "is_the_defect's_own_atom": true}, {"atom": "O", "its_metals_(and_how_many_O_each_has)": "Zn at 1.93 Å (4 O), Zn at 2.01 Å (4 O), In at 2.16 Å (6 O)", "Bader_charge_e": -1.21, "spin": 0.12, "from_the_first_Å": 2.84, "is_the_defect's_own_atom": false}, {"atom": "Zn", "Bader_charge_e": 1.3, "spin": 0.1, "from_the_first_Å": 2.0, "is_the_defect's_own_atom": false}], "from_the_chosen_site_Å": 0.05, "film's_change": {"furthest_move": "Zn by 0.73 Å", "move_over_0.5_Å": "1 Zn and 2 O", "bonds_broken": "1 Zn–O", "bonds_made": "1 In–O and 1 Zn–O"}, "atoms_within_3.5_Å_xyz": "N 0.00 0.00 0.00; Zn -1.39 -1.23 -0.56; Zn 1.62 -1.04 -0.33; Zn -0.42 0.28 1.93; In -0.29 2.13 -0.29; O -1.24 -1.56 2.02; O -0.77 -1.31 -2.51; O 0.31 2.33 1.89; O 2.13 -0.27 -2.15; Zn 0.42 0.12 -3.02; O -0.39 1.86 -2.39; O 1.10 -0.55 2.89; O 1.90 2.62 -0.33; O 1.75 -2.71 0.69; O -2.54 2.13 -0.04; O 3.32 -0.12 0.32; Zn 2.95 1.22 -1.11; O -3.29 -0.73 -0.41; O -0.97 -3.22 -0.65", "formation_energy_eV": {"r²SCAN": 4.66, "HSE06": 4.83, "DD-PBE0": 4.84, "HISS": 4.92, "HSE06, relaxed": 4.82}}, {"charge": "−1", "starting_structures": "25", "it_is": "a nitride ion", "its_anions": [{"atom": "N", "its_metals_(and_how_many_O_each_has)": "Zn at 1.90 Å (3 O), Zn at 1.92 Å (3 O), Zn at 1.93 Å (3 O), In at 2.09 Å (5 O)", "Bader_charge_e": -1.53}], "from_the_chosen_site_Å": 0.03, "film's_change": {"furthest_move": "Zn by 0.71 Å", "move_over_0.5_Å": "1 Zn", "bonds_broken": "1 Zn–O", "bonds_made": "2 Zn–O"}, "atoms_within_3.5_Å_xyz": "N 0.00 0.00 0.00; Zn -0.46 -0.06 1.84; Zn -1.39 -1.14 -0.68; Zn 1.56 -1.07 -0.37; In -0.27 2.05 -0.31; O -0.82 -1.32 -2.60; O 0.33 2.44 1.84; O 2.11 -0.29 -2.22; Zn 0.39 0.12 -3.05; O -0.42 1.87 -2.47; O -1.24 -1.89 2.18; O 1.11 -0.78 2.96; O 1.92 2.64 -0.37; O -2.58 2.07 -0.08; O 1.75 -2.74 0.75; Zn 2.89 1.21 -1.18; O 3.36 -0.16 0.19; O -0.98 -3.19 -0.66; O -3.33 -0.77 -0.42", "its_own_atoms'_wavenumbers_cm⁻¹": [651, 584, 537], "highest_filled_Kohn–Sham_level,_where_it's_over_the_valence_edge_and_lies_at_the_defect,_from_the_conduction_edge_eV": {"r²SCAN": -0.22, "HSE06": -1.15, "DD-PBE0": -1.84, "HISS": -1.88, "HSE06, relaxed": -1.22}, "formation_energy_eV": {"r²SCAN": 4.56, "HSE06": 4.33, "DD-PBE0": 4.03, "HISS": 4.1, "HSE06, relaxed": 4.29}, "of_which_the_images'_correction_in_r²SCAN_eV": 0.12, "to_add_for_a_free_energy_eV": {"against": "1 bar of N₂ and 0.2 bar of O₂", "100 °C": -0.05}}], "between_the_charges'_forms_in_r²SCAN_Å": {"+1 and 0": 1.2, "+1 and −1": 1.2, "0 and −1": 0.1}, "levels_from_the_conduction_edge_eV": {"(+1/−1)": {"r²SCAN": -0.41, "HSE06": -0.63, "DD-PBE0": -0.94, "HISS": -1.06, "HSE06, relaxed": -0.66}, "(+1/0)": {"r²SCAN": -0.72, "HSE06": -0.76, "DD-PBE0": -1.08, "HISS": -1.31, "HSE06, relaxed": -0.79}, "(0/−1)": {"r²SCAN": -0.1, "HSE06": -0.5, "DD-PBE0": -0.81, "HISS": -0.81, "HSE06, relaxed": -0.53}}, "those_levels_over_the_valence_edge_eV": {"(+1/−1)": {"r²SCAN": 0.42, "HSE06": 1.3, "DD-PBE0": 1.7, "HISS": 1.75, "HSE06, relaxed": 1.33}, "(+1/0)": {"r²SCAN": 0.12, "HSE06": 1.17, "DD-PBE0": 1.56, "HISS": 1.5, "HSE06, relaxed": 1.2}, "(0/−1)": {"r²SCAN": 0.73, "HSE06": 1.43, "DD-PBE0": 1.83, "HISS": 2.0, "HSE06, relaxed": 1.46}}, "correlation_energy_U,_the_second_electron's_level_less_the_first's_eV": {"r²SCAN": 0.62, "HSE06": 0.26, "DD-PBE0": 0.26, "HISS": 0.49, "HSE06, relaxed": 0.26}, "stablest_of_these_charges_at_the_conduction_edge,_before_any_hop": {"r²SCAN": "−1", "HSE06": "−1", "DD-PBE0": "−1", "HISS": "−1", "HSE06, relaxed": "−1"}, "those_methods_agree_on_it": true, "notes": ["At charge +1, in r²SCAN, the highest filled level lies over the conduction edge or within 0.3 eV of it, so in a larger cell the band may take its electrons.", "At charge −1, in r²SCAN, the highest filled level lies over the conduction edge or within 0.3 eV of it, so in a larger cell the band may take its electrons."], "note_on_the_runs": "A run of rough relaxations has up to four, with the time of all and the steps of the longest.", "run_times": ["rough r²SCAN relaxations of a search, in our DFT code, 33 runs (153 atoms): 68 to 1,093 s each on 4 vCPUs (AMD EPYC, Intel Xeon).", "relaxations with a learned potential, and not DFT, 2 runs (153 atoms): 6 to 7 s each on one shared H100.", "r²SCAN relaxation and single point, in our DFT code, 6 runs (153 atoms): 126 to 430 s each on 8 vCPUs (AMD EPYC, Intel Xeon).", "single points in HSE06, DD-PBE0, HISS, with the search for lower states, in our DFT code, 3 runs (153 atoms): 40 to 120 s each on one H100.", "HSE06 relaxation and single point, in our DFT code, 3 runs (153 atoms): 23 to 55 s each on one H100.", "r²SCAN force constants by finite differences, in our DFT code, 3 runs (153 atoms): 186 to 366 s each on 8 vCPUs (AMD EPYC).", "the molecule N₂ in each method, with its modes, in our DFT code (2 atoms): 166 s on 8 vCPUs (AMD EPYC).", "the molecule O₂ in each method, in our DFT code (2 atoms): 72 s on one H200.", "rough r²SCAN relaxations of a search, in our DFT code (153 atoms): 7 s on one H200.", "r²SCAN relaxation and single point, in our DFT code (153 atoms): 12 s on one H200.", "single points in HSE06, DD-PBE0, HISS, with the search for lower states, in our DFT code (153 atoms): 45 s on one H200.", "HSE06 relaxation and single point, in our DFT code (153 atoms): 32 s on one H200.", "single points in r²SCAN, HSE06, DD-PBE0, HISS, with the search for lower states, in our DFT code (153 atoms): 113 s on one H200.", "single points in HSE06, with the search for lower states, in our DFT code (153 atoms): 38 s on one H200."]}